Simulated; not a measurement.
{"fragment": "CCCHCHCHCC", "formula": "C7H3", "face": "Mo(110)", "about": "Part of a network of reactions for the thermal atomic layer deposition of Mo on itself. The slab was cut from the crystal at rev-vdW-DF2's lattice (a = 3.149 Å), and is 6.7 Å thick, with its lowest 50% of atoms held. In rev-vdW-DF2's tests of this slab with Cl, CO and an adatom, a finer k-mesh than the energies' moved an energy of adsorption by up to 0.03 eV (1.5%), a wider cell (where the site was the same) by 0.02 eV (0.8%), and more held layers by 0.02 eV (0.9%), where the percentages are of those energies' mean size. ", "method": "Plane-wave PAW DFT. rev-vdW-DF2 made the structures and vibrations, from starts that learned potentials proposed, and r²SCAN+rVV10, optB88-vdW and RPBE are single points on those structures. optB88-vdW is close kin to rev-vdW-DF2, so their agreement shows little, and RPBE has no dispersion, so it binds large fragments too weakly. A star marks what is adsorbed. Each fragment is alone in its cell on a clean face, where a film that grows is crowded and rough. Energies are electronic, with no zero-point energy unless they say so. The slab is Mo64, with its lowest 32 atoms held, in a cell of 1.12 nm² by 22.5 Å, with a dipole correction. Its k-mesh is 2×2 shifted for structures and 3×3 for energies, which are extrapolated from a Gaussian smearing of 0.2 eV. Each energy had a search for lower electronic states. rev-vdW-DF2's also tested for a magnet, and the other methods have spin only where it found one. Free molecules and solids were relaxed in rev-vdW-DF2 too, in cells and meshes of their own, and each method has one cutoff for them and the slab. Atoms count as bonded within 1.22 times the sum of their covalent radii plus 0.1 Å, and hollows of different stacking aren't told apart. Wavenumbers are with the slab held still, so by the reduced mass the stretch of a bond to one of its atoms is too low, by up to about half where that atom is much the lighter.", "search": "The learned potential PET-MAD relaxed 64 starts, which were made by docking it at random sites. It then tried 32 changes to the lowest. Another learned potential relaxed 96 more starts. DFT relaxed 5 of the proposed structures.", "known_errors": ["Against 9 binding energies of H, O and small molecules on Ru, Rh and Ir, derived from measurements, the mean absolute error was 0.33 eV (29% of the mean size) in rev-vdW-DF2, 0.49 (43%) in r²SCAN+rVV10, 0.33 (29%) in optB88-vdW and 0.29 (25%) in RPBE. In rev-vdW-DF2, all of them were too strong. RPBE's error is mostly that of NH₃ and two alkanes, which it binds too weakly or not at all. In rev-vdW-DF2, 7 differences between them of over 0.2 eV (0.61 on average) were 25% off, and 100% had the right sign. So rev-vdW-DF2 missed our pass mark (0.2 eV and 25%, with differences under 50% off and 85% right in sign). Trends between faces are barely tested. No measured case had a halogen, a precursor or a large ligand, or was on Mo or a compound.", "A random 75 early fragments were searched again, about three times as hard and from another seed. In rev-vdW-DF2 that found a state over 0.1 eV lower (3% of a mean formation energy) in 6 of them, by at most 0.8 eV. The larger ones among them had had about 50 to 65 starts on PET-MAD, where later ones have 112."], "first_starts_that_became_something_else_on_PET-MAD": {"cyclo[C(C)CCCHCHCH]*": 2, "cyclo[CCCCCHCHCH]*": 1}, "formation_energy_eV": {"reaction": "7 CH4(g) → CCCHCHCHCC* + 12.5 H2(g)", "rev-vdW-DF2": 5.81, "r²SCAN+rVV10": 6.62, "optB88-vdW": 6.0, "RPBE": 8.12, "range": "2.31 eV, 35% of their mean size (0.81 eV without RPBE)", "signs": "agree"}, "in_rev-vdW-DF2": {"bonded": "C to 3 Mo (×4); C to 1 Mo (×2)", "bonds_to_the_slab_Å": {"C1–Mo(s)": [2.02, 2.18, 2.23], "C2–Mo(s)": [2.23, 2.23, 2.36], "C3–Mo(s)": [2.31], "C7–Mo(s)": [2.31], "C9–Mo(s)": [2.23, 2.23, 2.35], "C10–Mo(s)": [2.02, 2.18, 2.23]}, "own_bonds_Å": {"C1–C2": 1.38, "C2–C3": 1.43, "C3–C5": 1.43, "C5–C7": 1.43, "C7–C9": 1.43, "C9–C10": 1.38}, "bader_charge_e": -2.6, "bader_charges_e": {"C1": -0.7, "C2": -0.53, "C3": -0.11, "C5": -0.07, "C7": -0.11, "C9": -0.54, "C10": -0.7}, "work_function_eV": {"clean": 4.84, "with_it": 4.55}, "d_band_centre_of_the_bonded_atoms_when_clean_eV": -0.21, "largest_move_of_a_slab_atom_Å": 0.18, "wavenumbers_cm-1": "141 166 274 298 319 380 381 390 413 437 465 478 579 588 687 692 757 829 879 896 1016 1159 1280 1320 1394 1458 1464 3029 3045 3050", "poses_and_their_eV_above_it_on_the_structures_mesh": [["C to 3 Mo (×4); C to 1 Mo (×2)", 0.0], ["C to 3 Mo (×4); C to 1 Mo (×2); C to 2 Mo", 0.25], ["C to 3 Mo (×4); C to 1 Mo (×3)", 0.26], ["C to 4 Mo; C to 2 Mo (×2); C to 1 Mo (×2); C to 3 Mo (×2)", 0.39]], "structure_Å": "C1 0.00 0.00 1.37; C2 -1.20 0.66 1.56; C3 -2.29 1.18 2.34; H4 -2.15 2.10 2.91; C5 -3.51 0.47 2.52; H6 -4.29 1.02 3.07; C7 -3.77 -0.92 2.34; H8 -4.60 -1.36 2.91; C9 -2.92 -1.77 1.56; C10 -1.90 -2.69 1.37; Mo(s) -1.52 -0.94 0.04; Mo(s) 1.28 -0.95 0.13; Mo(s) 0.24 1.67 0.00; Mo(s) -2.53 1.70 0.10; Mo(s) -4.34 -0.87 0.10; Mo(s) -3.40 -3.47 0.00; Mo(s) -0.57 -3.57 0.13"}, "run_times": ["a search for a fragment's poses with the learned potential PET-MAD (74 atoms): 149 s on 16 vCPUs (AMD EPYC).", "relaxations with a learned potential, and not DFT (74 atoms): 12 s on one shared H100.", "rev-vdW-DF2 relaxation of a slab, 6 runs (64 to 74 atoms): 29 to 84 s each on 16 vCPUs (AMD EPYC).", "rev-vdW-DF2 single point on a slab, with a search for lower electronic states, 3 runs (64 to 74 atoms): 19 to 256 s each on 16 vCPUs (AMD EPYC).", "r²SCAN+rVV10 single point on a slab, with a search for lower electronic states, 2 runs (64 to 74 atoms): 112 to 123 s each on 16 vCPUs (AMD EPYC).", "optB88-vdW single point on a slab, with a search for lower electronic states, 2 runs (64 to 74 atoms): 37 to 43 s each on 16 vCPUs (AMD EPYC).", "RPBE single point on a slab, with a search for lower electronic states, 2 runs (64 to 74 atoms): 32 to 34 s each on 16 vCPUs (AMD EPYC).", "rev-vdW-DF2 force constants of an adsorbate by finite differences in the DFT code, 2 runs (74 atoms): 364 to 388 s each on 16 vCPUs (AMD EPYC)."]}